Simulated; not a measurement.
{"formula": "Cu2MnGeTe2S2", "space_group": "C2", "property": "altermagnetism and spin splitting", "method": {"name": "r²SCAN", "program": "dft", "known_error": "Its classing of a given order agreed with a second analysis for all 137 antiferromagnets in our tests, so it is as sure as the calculated order and structure."}, "notes": ["These values belong to the calculated collinear order, which may well not be the real one, and another order would have others.", "In the calculated order, spins are opposed in all of the Mn–Mn pairs at 5.74 Å and in none at 5.76 Å. The real crystal's pattern can be another.", "The values leave out spin–orbit coupling.", "The remaining notes are on the crystal's structure and ground state.", "r²SCAN can choose the wrong magnetic order, or give one to a crystal that really has none."], "caution": "The crystal's structure or ground state is in some doubt; see the notes after the results.", "values": {"is_altermagnet": false, "largest_spin_moment_within_a_sphere_μB": 4.17}, "structure": {"cell": {"a": 12.451, "b": 5.735, "c": 5.756, "beta": 116.05}, "sites": [["Cu", "4c", 0.2496, 0, 0.3016], ["Mn", "2a", 0, 0.5437, 0], ["Ge", "2b", 0, 0.9681, 0.5], ["Te", "4c", 0.1365, 0.237, 0.8784], ["S", "4c", 0.1272, 0.7549, 0.3899]], "relaxed_in": "r²SCAN", "starting_structure": "a calculated one from the Open Quantum Materials Database"}, "ground_state": {"method": "r²SCAN", "program": "dft", "energy_above_hull_meV_per_atom": 69, "magnetic_order": "antiferromagnetic"}, "notes_on_the_results": {"notes": ["It isn't an altermagnet, since a translation takes one spin's atoms to the other's, which makes the two spins' bands the same at every k-point. None of the orders that were searched is one.", "The remaining notes are on the crystal's structure and ground state.", "Without a U, the gap in r²SCAN of a compound with moments on an open d shell can be several times too narrow."]}}